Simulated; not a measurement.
{"formula": "Zn(HSeO3)2·2H2O", "space_group": "P2_1/c", "property": "refractive index and optical absorption", "method": {"name": "r²SCAN+rVV10 by independent particles, moved to HSE06's gap, without excitons, local fields, phonons or spin–orbit coupling", "program": "dft", "known_error": "In our tests on 54 crystals with direct gaps over 1.2 eV, it missed the refractive index measured below the gap by 3% on average, while Abbe numbers were about a quarter too high, and absorption near the edge was often only half the measured."}, "notes": ["Local fields would lower the index and the absorption most for light polarised perpendicular to its layers. In our tests on four layered semiconductors, that index less the one within the layers was 0.2 to 0.6 too high, so a large birefringence may be half the real one, and a small one many times too small or of the wrong sign.", "Coordinates of k are in the reciprocal axes of the conventional cell.", "The remaining notes are on the crystal's structure and ground state.", "The gap in r²SCAN+rVV10 is typically 20 to 30% too narrow, by our tests."], "values": {"refractive_index_at_long_wavelengths": 1.74, "electronic_permittivity": 3.02, "refractive_index_at_589_nm": 1.76, "refractive_index_at_589_nm_by_polarisation": {"at 45° from c": 1.69, "along b": 1.79, "at 14° from a": 1.8}, "birefringence_at_long_wavelengths": 0.103, "birefringence_at_589_nm": 0.112, "abbe_number": 43, "onset_of_direct_absorption_at_1_per_μm_eV": 5.99, "onset_above_band_gap_eV": 0.09, "onset_of_direct_absorption_at_10_per_μm_eV": 6.23, "direct_absorption_at_589_nm_per_μm": 0, "efficiency_of_an_ideal_solar_cell_0.5_μm_thick_by_direct_absorption_percent": 0.0}, "structure": {"cell": {"a": 7.065, "b": 6.8, "c": 8.376, "beta": 120.75}, "sites": [["Zn", "2a", 0, 0, 0], ["H", "4e", 0.1121, 0.2152, 0.3725], ["H", "4e", 0.2028, 0.1602, 0.5825], ["H", "4e", 0.495, 0.5279, 0.2634], ["Se", "4e", 0.3344, 0.7354, 0.3899], ["O", "4e", 0.0811, 0.679, 0.3454], ["O", "4e", 0.1963, 0.2332, 0.0016], ["O", "4e", 0.2891, 0.5682, 0.7534], ["O", "4e", 0.3455, 0.5441, 0.2455]], "relaxed_in": "r²SCAN+rVV10", "starting_structure": "a measured one from the Crystallography Open Database"}, "ground_state": {"method": "r²SCAN+rVV10", "program": "dft", "energy_above_hull_meV_per_atom": 0, "magnetic_order": "none"}, "notes_on_the_results": {"notes": ["Every transition is moved up by 1.15 eV, which makes the least direct gap 5.99 eV, as in HSE06. The band gap in HSE06 is 5.90 eV, and without phonons nothing is absorbed between the two.", "The transition across r²SCAN+rVV10's least direct gap, at the zone-boundary point k = (0.5, 0, 0), is weak: its Kane energy 2|p|²/m is 0.94 eV, as a mean over polarisations. That is summed over the 2 transitions within about 0.03 eV of the lowest. The first transition at that point whose mean Kane energy is 1 eV or more lies 0.73 eV higher.", "Some polarisation reaches 1 per μm at 5.99 eV, and at 6.14 eV all of them do, a spread of 0.15 eV. The first polarisation lies at 17° from a and the last nearly perpendicular to the ab plane, 79° apart.", "Up to 13 eV, the mean ε₂, smoothed, has peaks of 3.7 at 7.5 eV, 3.3 at 8.4 eV and 2.5 at 12.1 eV.", "The onsets share the error of HSE06's gap. In our tests on crystals other than halides to which it gave 4 to 6 eV, HSE06 missed 14 measured band gaps by 0.4 eV on average, nearly always too narrow, and 28 edges of absorption by as much, either way.", "The remaining notes are on the crystal's structure and ground state.", "Its volume ends 5% smaller than in the measured structure from which it began. The calculation leaves out thermal and zero-point expansion."]}, "run_times": {"this_property": ["HSE06 single point with band energies (34 atoms, 20 k-points, bands at 7 k-points): 34 s on 16 vCPUs (AMD EPYC).", "r²SCAN+rVV10 single point with independent-particle optics, 2 runs (34 atoms, 48 k-points): 16 s (1 k-point for the optics, 56 empty bands) and 2.6 min (84 empty bands) on 16 vCPUs (AMD EPYC).", "Together these used 55 vCPU-minutes."]}}